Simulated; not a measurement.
{"formula": "NiSi", "space_group": "Pm-3m", "property": "phonon spectrum", "method": {"name": "harmonic phonons by finite displacements in r²SCAN", "program": "The DFT code for the forces and phonopy 4.13 for the interpolation, with our own scripts for the force constants and sums", "known_error": "In our tests on crystals that r²SCAN makes metals without moments, the entropy at 298 K was typically 2% from the measured one and at worst 13% too low (13 crystals), the highest optical frequency at Γ, without any longitudinal shift, typically 4% and at worst 14% (14), and the zone's boundary wasn't tested."}, "notes": ["The force constants are from frozen waves at 10 distinct wavevectors, on a superlattice that is at least 11 Å across.", "The electrons are smeared by 0.15 eV, which weakens any anomaly that comes from the Fermi surface.", "The sums over the modes are given whether or not the crystal survives to each temperature, and leave out anharmonicity, thermal expansion and the electrons' part.", "The k-points can move a metal's low modes far: in our tests a denser mesh raised one by half in one metal, and made a large imaginary one real in another.", "An instability that the Fermi surface causes between the calculated wavevectors could be missed, as could a weak one to a uniform strain.", "The Debye temperature is that of a Debye spectrum with the same mean frequency, and can lie far from the usual one, which rests on the sound waves.", "The dispersion's lines are in the reciprocal axes of the conventional cell, and run from Γ up to the wave that doubles the primitive cell. A point with * is interpolated, which is least sure for the lowest branches, and can make a real mode imaginary."], "values": {"has_imaginary_modes": false, "highest_frequency_cm-1": 376, "optical_frequencies_at_gamma_cm-1": [241, 241, 241], "frequencies_at_zone_boundary_cm-1": {"M": [54, 54, 152, 246, 335, 335], "X": [129, 129, 165, 253, 253, 376], "R": [143, 143, 143, 274, 274, 274]}, "dispersion_cm-1": {"(ζ, 0, 0)": {"ζ = 0": [0, 0, 0, 241, 241, 241], "ζ = 1/8*": [44, 44, 77, 244, 244, 270], "ζ = 1/4": [85, 85, 129, 249, 249, 325], "ζ = 3/8*": [116, 116, 156, 253, 253, 364], "ζ = 1/2": [129, 129, 165, 253, 253, 376]}, "(ζ, ζ, 0)": {"ζ = 0": [0, 0, 0, 241, 241, 241], "ζ = 1/8*": [17, 65, 113, 246, 258, 285], "ζ = 1/4": [36, 125, 172, 252, 291, 332], "ζ = 3/8*": [57, 151, 154, 249, 321, 331], "ζ = 1/2": [54, 54, 152, 246, 335, 335]}, "(ζ, ζ, ζ)": {"ζ = 0": [0, 0, 0, 241, 241, 241], "ζ = 1/8*": [43, 43, 137, 260, 260, 295], "ζ = 1/4": [79, 79, 177, 286, 286, 332], "ζ = 3/8*": [128, 128, 139, 286, 286, 309], "ζ = 1/2": [143, 143, 143, 274, 274, 274]}}, "density_of_states": {"bin_width_cm-1": 20, "percent_of_modes": [0, 1, 2, 4, 5, 7, 11, 11, 8, 0, 0, 0, 10, 11, 7, 8, 11, 3, 1]}, "mean_frequency_cm-1": 208, "mean_frequency_by_element_cm-1": {"Ni": 145, "Si": 272}, "debye_temperature_of_the_mean_frequency_K": 400, "widest_gap_cm-1": 62, "branch_groups": [{"branches": 3, "range_cm-1": [0, 179], "kinetic_energy_percent": {"Ni": 89, "Si": 11}}, {"branches": 3, "range_cm-1": [241, 376], "kinetic_energy_percent": {"Si": 89, "Ni": 11}}], "zero_point_energy_meV_per_atom": 38.7, "vibrational_free_energy_meV_per_atom": {"50 K": 38, "100 K": 35, "200 K": 20, "298 K": -6, "600 K": -126, "1000 K": -343}, "vibrational_entropy_J_per_K_mol_atoms": {"50 K": 2.6, "100 K": 8.8, "200 K": 20.6, "298 K": 29.2, "600 K": 45.8, "1000 K": 58.3}, "isochoric_heat_capacity_J_per_K_mol_atoms": {"50 K": 5.4, "100 K": 13.0, "200 K": 20.3, "298 K": 22.6, "600 K": 24.3, "1000 K": 24.7}, "isochoric_specific_heat_at_298_K_J_per_g_K": 0.522, "mean_on_site_force_constant_N_per_m": {"Ni": 86, "Si": 131}, "rms_displacement_along_one_axis_at_298_K_Å": {"Ni": 0.112, "Si": 0.099}, "rms_displacement_along_one_axis_at_0_K_Å": {"Ni": 0.05, "Si": 0.052}}, "measured": ["Measured on NiSi (Pnma): Debye temperature 497 K (single crystal, calorimetric, T^3 term of the low-temperature specific heat).", "Measured on NiSi (Pnma): heat capacity 10.9 cal/(mol K) (293 K).", "Measured on NiSi (Pnma): heat capacity 10.9 cal/(mol K), or 22.8 J/(K·mol of atoms) (293 K).", "Measured on SiNi (Pnma): highest zone-centre phonon 398 cm⁻¹ (film, Raman scattering at room temperature).", "Measured on NiSi (Pnma): standard entropy 44.4 J/(mol K), or 22.2 J/(K·mol of atoms) (298 K).", "Measured on NiSi (Pnma): standard entropy 44.4 J/(mol K) (298 K)."], "structure": {"cell": {"a": 2.8}, "sites": [["Ni", "1a", 0, 0, 0], ["Si", "1b", 0.5, 0.5, 0.5]], "relaxed_in": "r²SCAN", "starting_structure": "a calculated one from the Materials Cloud three-dimensional crystals database, as copied in the data set Massive Atomic Diversity"}, "ground_state": {"method": "r²SCAN", "program": "dft", "energy_above_hull_meV_per_atom": 239, "magnetic_order": "none"}, "notes_on_the_results": {"notes": ["The zone's boundary is listed only where a wave doubles the cell. The softest mode there has 76% of its kinetic energy on Ni and 24% on Si. Ni moves furthest.", "The remaining notes are on the crystal's structure and ground state.", "The crystal lies 239 meV per atom above another structure of this formula, a measured one (COD 2300558) in space group Pnma."]}, "run_times": {"this_property": ["r²SCAN single point (2 atoms, 24×24×24 k-mesh): 9 s on 4 vCPUs (AMD EPYC).", "r²SCAN single point, 11 runs: from 14 s (4 atoms, 6,912 k-points) to 62 s (8 atoms, 3,456 k-points) on 16 vCPUs (AMD EPYC), summing to 7.5 min.", "phonopy, phonon spectrum and thermal properties from given force constants (2 atoms): 3 s on 4 vCPUs (AMD EPYC).", "phonopy, phonon density of states from given force constants (2 atoms): 3 s on 4 vCPUs (AMD EPYC).", "phonopy, phonon dispersion from given force constants (2 atoms): 2 s on 4 vCPUs (Intel Xeon).", "Together these used 2.0 vCPU-hours."]}}